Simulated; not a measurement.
{"title": "First ligand exchange, on hydroxylated bixbyite In₂O₃(111), with 3.4 bridging OH per nm²: ZnCl₂ binds at O–H and loses Cl as HCl", "sort": "first ligand exchange", "process": "Steps of this sort occur in a precursor's half-cycle of atomic layer deposition. These molecules and this surface are one of many combinations that were calculated for comparison, and need not be a working process.", "equation": "O–H* + ZnCl₂ → O–ZnCl* + HCl", "notation": "A star marks what is bound to the surface.", "surface": "hydroxylated bixbyite In₂O₃(111), with 3.4 bridging OH per nm²", "molecules": ["ZnCl₂, zinc dichloride", "HCl, hydrogen chloride"], "series": [{"series": "on several surfaces: ZnCl₂ binds at X–H and loses Cl as HCl", "what_changes": "the surface", "here": "hydroxylated bixbyite In₂O₃(111), with 3.4 bridging OH per nm²"}, {"series": "on hydroxylated bixbyite In₂O₃(111), with 3.4 bridging OH per nm²: ZnL₂ binds at O–H and loses L as HL", "what_changes": "the ligand L", "here": "Cl"}], "method": {"slab": "The slab was cut from the bulk crystal, with 3 trilayers, of which the lowest is held. Water was split on it, at places that were sought with the learned potential PET-MAD and ranked in r²SCAN+rVV10. Its back has the same ending, which is held too. The cell has r²SCAN+rVV10's own lattice constants. For this record DFT relaxed all but the 49 held atoms of the slab's 138 (In₄₈H₁₂O₇₈), in a periodic cell of 14.32 by 14.32 Å at 120° (1.78 nm²) that is 25 Å high.", "dft": "Plane-wave PAW DFT in our DFT code, with a cutoff of 540 eV (around which the plane waves fade out), the Γ point alone, Gaussian smearing of 0.01 eV and a dipole correction. Each gas is one molecule in a box, at the same cutoff. Structures were converged on r²SCAN+rVV10's own forces, to 0.03 eV/Å unless a doubt says otherwise, by our optimiser, in which a learned potential only chooses the next point. Each energy is then a single point with a search for lower electronic states, magnetic ones included. The values in HSE06-D3(BJ), rev-vdW-DF2, RPBE and ωB97M-V are such single points on r²SCAN+rVV10's structures, and not those methods' own minima or saddles. RPBE has no dispersion term, so can put a state that dispersion binds, as it does a large adsorbed molecule, far too high.", "search": "Paths were searched with the potential PET-MAD (PET-MAD-S 1.6, learned from r²SCAN without spin), with D3(BJ) added. From 28 choices of reacting atoms it relaxed 213 poses with the bonds half made, tried to climb from 32 of them to saddles, and drove the bonds from 20 other starts, and found 21 paths, repeats included. The choices were of these sorts: at an OH bonded to two In, with that group's own hydrogen; at an OH bonded to three In, with that group's own hydrogen; at an OH bonded to three In, with the proton of a neighbour, an OH bonded to three In; at an OH bonded to three In, with the proton of a neighbour, an OH bonded to two In; at an OH bonded to two In, with the proton of a neighbour, an OH bonded to three In; at an O atom bonded to three In, with the proton of a neighbour, an OH bonded to two In; at an OH bonded to two In, with that group's own hydrogen, from a start that also touches an O atom bonded to four In; at an OH bonded to three In, with that group's own hydrogen, from a start that also touches an OH bonded to three In; and 2 more. A second learned potential made 144 further searches for saddles and relaxed 200 poses of the adsorbed gas. 5 of the lowest paths were then tried in DFT. The record gives one that runs downhill from the gas if there is one, and otherwise the lowest, preferring those without side reactions. Each saddle has a negative curvature in DFT, and was followed down on both sides. A lower path, or another reaction altogether, may exist. Any barrier between the gas and the path's start wasn't searched for in DFT.", "zero_point_terms": "They are harmonic, from the vibrations of 8 atoms at and around the reacting bonds, with all the others held. Each is for r²SCAN+rVV10's own states, and needn't suit a method whose value is between others.", "warnings": "The optimiser's points go through the program's interface for dynamics, which can warn of a trajectory's energy whenever the search jumps to an unrelated structure. A real change of electronic state at a given structure shows against its single point, and is then listed as a doubt."}, "known_errors": ["This sort of step missed our check against measurements. Against 4 measured apparent activation energies, of silanes with silica's OH and of water with Al–CH₃, with zero-point terms added, r²SCAN+rVV10 was off by 0.27 eV on average (31% of their mean size), and too low in 2. On the same structures the error was 0.26 eV (30%) in HSE06-D3(BJ), 0.28 eV (33%) in rev-vdW-DF2, 0.48 eV (56%) in RPBE. Of 5 differences over 0.3 eV between those cases, r²SCAN+rVV10 had the right sign in 3, and was off by 0.45 eV (55%) on average. One reference was measured in supercritical CO₂, and one is our slope through two measured rates. No barrier of a metal precursor, or on a nitride, was checked. As a rough test of energies, one molecule's ligand exchanges in r²SCAN+rVV10 released this share of a whole cycle's measured heat, which includes the film's condensation: 72% for Al₂O₃.", "In 97 random steps of this kind, searched with one potential, a second search with twice the tries found a path more than 0.1 eV lower, or one with no barrier, in 16, where barriers averaged 0.9 eV. Three slower ones hadn't ended, and neither search can find a mechanism that wasn't among its routes.", "On our structures, mostly of non-metals, VASP's single points repeated 133 of r²SCAN+rVV10's barriers to 0.008 eV on average (1% of their mean size), and 159 reaction energies to 0.012 eV (1%). A finer k-mesh moved such values by under 0.01 eV on average (under 1%), and by 0.17 eV at most.", "Energies are electronic ones, extrapolated to no smearing, with no zero-point, thermal or entropy terms and no spin–orbit coupling. They hold for this slab and coverage, and the slab's size wasn't varied for this case."], "reacting_bonds": {"site_and_mechanism": "at an OH bonded to three In, with that group's own hydrogen", "bonds_to_form": ["H134–Cl141", "Zn139–O128"], "bonds_to_break": ["O128–H134"], "bonds_free_to_break_or_stay": ["Zn139–Cl141"]}, "outcome": "Two saddles were found on the path. The path's largest rise is from the adsorbed complex to the products apart.", "values": [{"quantity": "barrier", "definition": "The energy of saddle 2 less that of the adsorbed complex. It's the path's largest rise from a minimum to a later saddle. The path itself starts 0.29 eV above the latter, and no barrier between those two was calculated.", "eV": {"r²SCAN+rVV10": 2.14, "HSE06-D3(BJ)": 2.31, "rev-vdW-DF2": 1.8, "RPBE": 1.52, "ωB97M-V": 2.24}, "agreement": "The slab's 4 methods with dispersion span 0.51 eV, or 24% of r²SCAN+rVV10's value.", "zero_point_term_to_add_eV": {"r²SCAN+rVV10": -0.12}}, {"quantity": "saddle's energy from the gas", "definition": "The energy of saddle 2 less that of the reactants apart. It's negative where the saddle lies below the gas's level.", "eV": {"r²SCAN+rVV10": -0.34, "HSE06-D3(BJ)": -0.28, "rev-vdW-DF2": -0.15, "RPBE": 0.6, "ωB97M-V": -0.17}, "agreement": "The slab's 4 methods with dispersion agree on the sign, and span 0.19 eV, or 56% of r²SCAN+rVV10's value. RPBE, without dispersion, has the opposite sign to r²SCAN+rVV10.", "zero_point_term_to_add_eV": {"r²SCAN+rVV10": -0.09}}, {"quantity": "reverse barrier, out of an earlier well", "definition": "The energy of saddle 1 less that of intermediate 1. It's the largest such rise on the way back from the path's end. Intermediate 1 comes before the step's own change is complete, and from the path's end back to it the largest rise is only 0.09 eV in r²SCAN+rVV10.", "eV": {"r²SCAN+rVV10": 0.49, "HSE06-D3(BJ)": 0.49, "rev-vdW-DF2": 0.36, "RPBE": 0.21, "ωB97M-V": 0.52}, "agreement": "The slab's 4 methods with dispersion span 0.16 eV, or 33% of r²SCAN+rVV10's value.", "zero_point_term_to_add_eV": {"r²SCAN+rVV10": -0.04}}, {"quantity": "largest rise", "definition": "Each method's own largest rise from one state to a later one, between the reactants and the products, among the states that it calculated. In r²SCAN+rVV10 it's from the adsorbed complex to the products apart.", "eV": {"r²SCAN+rVV10": 2.41, "HSE06-D3(BJ)": 2.44, "rev-vdW-DF2": 2.01, "RPBE": 1.52, "ωB97M-V": 2.42}, "agreement": "The slab's 4 methods with dispersion span 0.43 eV, or 18% of r²SCAN+rVV10's value.", "zero_point_term_to_add_eV": {"r²SCAN+rVV10": -0.13}}, {"quantity": "adsorption energy", "definition": "The energy of the adsorbed complex less that of the reactants apart. It's negative where the gas binds. The value includes a change of the surface's own, in which In115–O130 parted. Only places near the reacting sites were searched.", "eV": {"r²SCAN+rVV10": -2.48, "HSE06-D3(BJ)": -2.59, "rev-vdW-DF2": -1.94, "RPBE": -0.92, "ωB97M-V": -2.42}, "agreement": "The slab's 4 methods with dispersion agree on the sign, and span 0.65 eV, or 26% of r²SCAN+rVV10's value. RPBE, without dispersion, has the same sign as r²SCAN+rVV10.", "zero_point_term_to_add_eV": {"r²SCAN+rVV10": 0.03}}, {"quantity": "reaction energy", "definition": "The energy of the products apart less that of the reactants apart. It's negative where the step releases energy. The surface after was relaxed from this path's end, and may not be in its lowest form.", "eV": {"r²SCAN+rVV10": -0.07, "HSE06-D3(BJ)": -0.16, "rev-vdW-DF2": 0.06, "RPBE": 0.43, "ωB97M-V": 0.0}, "agreement": "The slab's 4 methods with dispersion disagree on the sign, and span 0.22 eV. RPBE, without dispersion, has the opposite sign to r²SCAN+rVV10.", "zero_point_term_to_add_eV": {"r²SCAN+rVV10": -0.11}}, {"quantity": "reaction energy before anything leaves", "definition": "The energy of the path's end less that of the reactants apart.", "eV": {"r²SCAN+rVV10": -0.44, "HSE06-D3(BJ)": -0.39, "rev-vdW-DF2": -0.26, "RPBE": 0.45, "ωB97M-V": -0.22}, "agreement": "The slab's 4 methods with dispersion agree on the sign, and span 0.22 eV, or 50% of r²SCAN+rVV10's value. RPBE, without dispersion, has the opposite sign to r²SCAN+rVV10.", "zero_point_term_to_add_eV": {"r²SCAN+rVV10": -0.08}}, {"quantity": "desorption energy of what leaves", "definition": "The energy of the products apart less that of the path's end. It includes the surface's relaxation afterwards, and no barrier to it was searched for.", "eV": {"r²SCAN+rVV10": 0.36, "HSE06-D3(BJ)": 0.23, "rev-vdW-DF2": 0.32, "RPBE": -0.03, "ωB97M-V": 0.21}, "agreement": "The slab's 4 methods with dispersion agree on the sign, and span 0.15 eV, or 42% of r²SCAN+rVV10's value.", "zero_point_term_to_add_eV": {"r²SCAN+rVV10": -0.03}}], "rate_constants": {"about": "log₁₀ of rates in s⁻¹ over one saddle at one site, by harmonic transition-state theory. Each takes its method's energies, and r²SCAN+rVV10's quantum vibrations of the atoms that the zero-point terms cover, with those under 50 cm⁻¹ raised to that. The spread is that of the methods with dispersion. It isn't the whole error, since tunnelling, other paths, anharmonic motion and the other atoms' entropy are left out. None is given where a barrier is too low for the theory, or from a molecule that the method binds by under 3kT. They haven't been checked against measurements, and aren't rates of growth or etching.", "tables": [{"of": "From the adsorbed complex over saddle 2. The molecule can desorb instead, so this doesn't rank gases by how readily they react. The products lie above this saddle, so the whole step can be far slower.", "rates": [{"celsius": 100, "log10_per_second": {"r²SCAN+rVV10": -13.6, "HSE06-D3(BJ)": -16.0, "rev-vdW-DF2": -9.0, "RPBE": -5.2, "ωB97M-V": -15.1}, "spread_in_decades": 7.0}, {"celsius": 200, "log10_per_second": {"r²SCAN+rVV10": -7.8, "HSE06-D3(BJ)": -9.6, "rev-vdW-DF2": -4.1, "RPBE": -1.2, "ωB97M-V": -8.9}, "spread_in_decades": 5.5}, {"celsius": 300, "log10_per_second": {"r²SCAN+rVV10": -3.9, "HSE06-D3(BJ)": -5.5, "rev-vdW-DF2": -0.9, "RPBE": 1.5, "ωB97M-V": -4.9}, "spread_in_decades": 4.6}, {"celsius": 400, "log10_per_second": {"r²SCAN+rVV10": -1.3, "HSE06-D3(BJ)": -2.6, "rev-vdW-DF2": 1.3, "RPBE": 3.4, "ωB97M-V": -2.1}, "spread_in_decades": 3.9}]}, {"of": "Backwards from intermediate 1 over saddle 1.", "rates": [{"celsius": 100, "log10_per_second": {"r²SCAN+rVV10": 6.7, "HSE06-D3(BJ)": 6.6, "rev-vdW-DF2": 8.4, "RPBE": 10.4, "ωB97M-V": 6.2}, "spread_in_decades": 2.2}, {"celsius": 200, "log10_per_second": {"r²SCAN+rVV10": 8.0, "HSE06-D3(BJ)": 8.0, "rev-vdW-DF2": 9.4, "RPBE": 10.9, "ωB97M-V": 7.6}, "spread_in_decades": 1.8}, {"celsius": 300, "log10_per_second": {"r²SCAN+rVV10": 8.9, "HSE06-D3(BJ)": 8.8, "rev-vdW-DF2": 10.0, "RPBE": 11.3, "ωB97M-V": 8.5}, "spread_in_decades": 1.5}, {"celsius": 400, "log10_per_second": {"r²SCAN+rVV10": 9.5, "HSE06-D3(BJ)": 9.4, "rev-vdW-DF2": 10.4, "RPBE": 11.5, "ωB97M-V": 9.2}, "spread_in_decades": 1.2}]}]}, "notes": ["A separate search over sites and conformers found no product of this equation alone that lies more than 0.05 eV below this path's."], "states": {"about": "All of these are r²SCAN+rVV10's, unless a key names another method. An atom's number is its place in the cell, and a bonded neighbour is any atom within about 1.3 times the sum of the covalent radii, which at a saddle can be a mere contact. Energies count from the surface before the step, with any arriving gas far away. An imaginary wavenumber is from DFT's curvature along a direction that the optimiser's model gave, so its size is a lower limit. Stiff vibrations are the harmonic ones above 1300 cm⁻¹, of the atoms around the reacting bonds alone. A slab's gap and edges are those of the whole thin slab at its k-points, surface states and underside included, so they aren't the material's own. Where a molecule has no bound empty level, its LUMO is a state of its box. The dipole is the whole cell's, and is positive where its positive end is on top.", "in_order": [{"state": "the surface before the step", "is": "a minimum", "lengths_Å": {"O128–H134": 0.96}, "stiff_vibrations_per_cm": [3813], "bonded_neighbours_Å": {"O128": "H134 0.96, In108 2.28, In115 2.31, In105 2.43", "H134": "O128 0.96"}, "bader_charges_e": {"O128": -1.26, "H134": 0.57}, "gap_eV": {"r²SCAN+rVV10": 1.77, "HSE06-D3(BJ)": 2.74}, "band_edges_from_the_vacuum_eV": {"r²SCAN+rVV10": {"highest_filled": -5.76, "lowest_empty": -4.0}, "HSE06-D3(BJ)": {"highest_filled": -6.43, "lowest_empty": -3.69}}, "dipole_e_Å": 0.02}, {"state": "the arriving gas", "is": "a molecule of ZnCl₂", "lengths_Å": {"Zn139–Cl141": 2.05}, "bonded_neighbours_Å": {"Zn139": "Cl141 2.05, Cl140 2.05", "Cl141": "Zn139 2.05"}, "bader_charges_e": {"Zn139": 1.09, "Cl141": -0.55}, "homo_lumo_gap_eV": {"r²SCAN+rVV10": 5.91, "HSE06-D3(BJ)": 6.79}}, {"state": "the adsorbed complex", "is": "a minimum off the path, the lowest that was found with the gas whole, which may lie at another site", "energy_eV": -2.48, "lengths_Å": {"Zn139–Cl141": 2.35, "Zn139–O130": 1.95, "Zn139–O118": 2.02}, "stiff_vibrations_per_cm": [3806], "bonded_neighbours_Å": {"O118": "Zn139 2.02, In106 2.11, In102 2.15, In109 2.16", "O130": "H138 0.96, Zn139 1.95, In109 2.19", "Zn139": "O130 1.95, O118 2.02, Cl140 2.18, Cl141 2.35", "Cl141": "Zn139 2.35, In102 2.63"}, "bader_charges_e": {"O118": -1.28, "O130": -1.22, "Zn139": 1.24, "Cl141": -0.67, "sum over the atoms from the gas": -0.09}, "gap_eV": {"r²SCAN+rVV10": 1.75, "HSE06-D3(BJ)": 2.72}, "dipole_e_Å": -0.86, "other_bonds_since_the_reactants": "In102–Cl141, O118–Zn139 and O130–Zn139 formed, and In115–O130 parted"}, {"state": "the path's start", "is": "a minimum", "energy_eV": -2.19, "lengths_Å": {"H134–Cl141": 2.33, "Zn139–O128": 3.27, "O128–H134": 0.98, "Zn139–Cl141": 2.17}, "other_bonds_since_the_reactants": "In104–Cl140, O119–Zn139 and O130–Zn139 formed, and In109–O130 parted"}, {"state": "saddle 1", "is": "a saddle", "energy_eV": -0.83, "lengths_Å": {"H134–Cl141": 1.87, "Zn139–O128": 2.04, "O128–H134": 1.02, "Zn139–Cl141": 3.3}, "angles_deg": {"O128–H134–Cl141": 166, "Zn139–Cl141–H134": 40, "H134–O128–Zn139": 85, "Cl141–Zn139–O128": 60}, "imaginary_wavenumber_per_cm": 40, "stiff_vibrations_per_cm": [2684], "bonded_neighbours_Å": {"O128": "H134 1.02, Zn139 2.04, In105 2.30, In115 2.43, In108 2.50", "H134": "O128 1.02", "Zn139": "O130 1.91, O128 2.04, Cl140 2.09", "Cl141": "none"}, "bader_charges_e": {"O128": -1.31, "H134": 0.58, "Zn139": 1.22, "Cl141": -0.73}, "gap_eV": {"r²SCAN+rVV10": 1.72, "HSE06-D3(BJ)": 2.69}, "dipole_e_Å": -1.34, "other_bonds_since_the_reactants": "O130–Zn139 formed, and In109–O130 parted"}, {"state": "intermediate 1", "is": "a minimum", "energy_eV": -1.31, "lengths_Å": {"H134–Cl141": 1.97, "Zn139–O128": 2.13, "O128–H134": 0.98, "Zn139–Cl141": 4.39}, "stiff_vibrations_per_cm": [3373], "bonded_neighbours_Å": {"O128": "H134 0.98, Zn139 2.13, In115 2.24, In105 2.31", "H134": "O128 0.98", "Zn139": "O130 1.94, O119 2.04, O128 2.13, Cl140 2.12", "Cl141": "In108 2.64"}, "bader_charges_e": {"O128": -1.28, "H134": 0.6, "Zn139": 1.25, "Cl141": -0.68}, "gap_eV": {"r²SCAN+rVV10": 1.69, "HSE06-D3(BJ)": 2.63}, "dipole_e_Å": -1.26, "other_bonds_since_the_reactants": "In104–O130, In108–Cl141, O119–Zn139 and O130–Zn139 formed, and In108–O128, In109–O130 and In115–O130 parted"}, {"state": "saddle 2", "is": "a saddle", "energy_eV": -0.34, "lengths_Å": {"H134–Cl141": 1.3, "Zn139–O128": 2.14, "O128–H134": 2.31, "Zn139–Cl141": 4.18}, "angles_deg": {"O128–H134–Cl141": 136, "Zn139–Cl141–H134": 3, "H134–O128–Zn139": 81, "Cl141–Zn139–O128": 53}, "imaginary_wavenumber_per_cm": 294, "stiff_vibrations_per_cm": [2675], "bonded_neighbours_Å": {"O128": "Zn139 2.14, In115 2.22, In108 2.26, In105 2.26", "H134": "Cl141 1.30", "Zn139": "O130 1.99, O119 2.10, O128 2.14, Cl140 2.14", "Cl141": "H134 1.30"}, "bader_charges_e": {"O128": -1.28, "H134": 0.37, "Zn139": 1.23, "Cl141": -0.38}, "gap_eV": {"r²SCAN+rVV10": 1.71, "HSE06-D3(BJ)": 2.69}, "dipole_e_Å": -0.97, "other_bonds_since_the_reactants": "In104–O130, O119–Zn139 and O130–Zn139 formed, and In109–O130 parted"}, {"state": "the path's end", "is": "a minimum", "energy_eV": -0.44, "lengths_Å": {"H134–Cl141": 1.34, "Zn139–O128": 2.07, "O128–H134": 3.06, "Zn139–Cl141": 4.15}, "stiff_vibrations_per_cm": [2187], "bonded_neighbours_Å": {"O128": "Zn139 2.07, In115 2.20, In108 2.23, In105 2.25", "H134": "Cl141 1.34", "Zn139": "O130 1.98, O128 2.07, O119 2.13, Cl140 2.17", "Cl141": "H134 1.34"}, "bader_charges_e": {"O128": -1.28, "H134": 0.39, "Zn139": 1.25, "Cl141": -0.45}, "gap_eV": {"r²SCAN+rVV10": 1.7, "HSE06-D3(BJ)": 2.68}, "dipole_e_Å": -0.9, "other_bonds_since_the_reactants": "In104–O130, O119–Zn139 and O130–Zn139 formed, and In109–O130 parted"}, {"state": "the surface after the step", "is": "a minimum", "lengths_Å": {"Zn139–O128": 1.89}, "bonded_neighbours_Å": {"O128": "Zn139 1.89, In108 2.15, In105 2.23, In115 2.32", "Zn139": "O128 1.89, O130 1.91, Cl140 2.13"}, "bader_charges_e": {"O128": -1.29, "Zn139": 1.22}, "gap_eV": {"r²SCAN+rVV10": 1.71, "HSE06-D3(BJ)": 2.69}, "band_edges_from_the_vacuum_eV": {"r²SCAN+rVV10": {"highest_filled": -6.36, "lowest_empty": -4.65}, "HSE06-D3(BJ)": {"highest_filled": -7.04, "lowest_empty": -4.35}}, "dipole_e_Å": -0.64, "other_bonds_since_the_reactants": "O130–Zn139 formed, and In109–O130 parted"}, {"state": "the leaving gas", "is": "a molecule of HCl", "lengths_Å": {"H134–Cl141": 1.28}, "stiff_vibrations_per_cm": [2969], "bonded_neighbours_Å": {"H134": "Cl141 1.28", "Cl141": "H134 1.28"}, "bader_charges_e": {"H134": 0.29, "Cl141": -0.29}, "homo_lumo_gap_eV": {"r²SCAN+rVV10": 7.77, "HSE06-D3(BJ)": 8.29}}]}, "structures": {"about": "Positions in Å of the reacting groups and the atoms that hold them, with the vacuum along +z. The slab is periodic in its plane, so two bonded atoms may be printed a cell apart. The minima and saddles are r²SCAN+rVV10's.", "the path's start": "In104 1.99 9.12 13.98; In105 5.39 9.45 14.07; In108 7.18 12.39 14.20; In115 3.74 12.53 14.47; O119 3.76 8.28 14.92; O128 5.58 11.40 15.33; O130 2.78 11.34 16.01; H134 5.56 11.16 16.27; Zn139 3.29 9.42 16.57; Cl140 1.13 8.67 16.55; Cl141 4.92 9.70 17.98", "saddle 1": "In104 2.09 9.11 13.95; In105 5.39 9.39 14.09; In108 7.21 12.41 14.15; In115 3.76 12.62 14.40; O119 3.77 8.18 14.77; O128 5.44 11.23 15.47; O130 2.86 11.90 16.25; H134 6.07 11.51 16.22; Zn139 4.16 10.70 16.97; Cl140 4.26 9.14 18.35; Cl141 6.92 12.38 17.65", "saddle 2": "In104 2.09 9.25 14.02; In105 5.44 9.47 13.96; In108 7.09 12.33 14.29; In115 3.77 12.49 14.45; O119 3.81 8.37 14.96; O128 5.39 11.27 15.34; O130 2.56 10.91 15.80; H134 6.23 11.56 17.47; Zn139 4.16 9.87 16.39; Cl140 4.75 9.60 18.42; Cl141 7.11 12.32 18.04", "the path's end": "In104 2.09 9.26 14.04; In105 5.44 9.46 13.95; In108 7.09 12.32 14.30; In115 3.77 12.50 14.42; O119 3.82 8.39 14.98; O128 5.38 11.27 15.28; O130 2.59 10.92 15.83; H134 6.34 11.15 18.18; Zn139 4.22 9.95 16.38; Cl140 4.94 9.70 18.40; Cl141 7.29 12.09 18.17"}, "run_times": ["search for the step's paths with the learned potential PET-MAD and D3(BJ) (141 atoms): 6,069 s on 16 vCPUs (AMD EPYC).", "first guesses at the step's saddles with the learned potential PET-MAD and D3(BJ) (141 atoms): 530 s on 16 vCPUs (AMD EPYC).", "searches for saddles and their ends with a learned potential, and not DFT, 3 runs (141 atoms): 25 to 313 s each on one shared H100.", "turning groups about their bonds, with no energies: 3 s on 4 vCPUs (AMD EPYC).", "relaxations with a learned potential, and not DFT, 2 runs (139 to 141 atoms): 37 to 41 s each on one shared H100.", "checks of the proposed structures with the learned potential PET-MAD and D3(BJ), 2 runs (141 atoms): 34 to 583 s each on 8 vCPUs (AMD EPYC, Intel Xeon).", "r²SCAN+rVV10 relaxation in our DFT code, with the learned potential PET-MAD choosing the steps, 10 runs (138 to 141 atoms): 49 to 545 s each on 16 vCPUs (AMD EPYC, Intel Xeon).", "r²SCAN+rVV10 single point in our DFT code, with a search for lower electronic states, 15 runs (138 to 141 atoms): 71 to 425 s each on 16 vCPUs (AMD EPYC, Intel Xeon).", "r²SCAN+rVV10 relaxation of a molecule in our DFT code, with the learned potential PET-MAD choosing the steps, 2 runs (2 to 3 atoms): 21 to 29 s each on 8 vCPUs (AMD EPYC).", "r²SCAN+rVV10 single point of a molecule in our DFT code, with a search for lower electronic states, 2 runs (2 to 3 atoms): 23 to 30 s each on 8 vCPUs (AMD EPYC).", "r²SCAN+rVV10 search for saddles and their ends in our DFT code, with the learned potential PET-MAD choosing the steps, 3 runs (141 atoms): 1,626 to 2,056 s each on 16 vCPUs (AMD EPYC, Intel Xeon).", "search for the lowest product with the learned potential PET-MAD and D3(BJ) (141 atoms): 782 s on 16 vCPUs (AMD EPYC).", "rev-vdW-DF2 single point of a molecule in our DFT code, with a search for lower electronic states, 2 runs (2 to 3 atoms): 22 to 25 s each on 8 vCPUs (Intel Xeon).", "RPBE single point of a molecule in our DFT code, with a search for lower electronic states, 2 runs (2 to 3 atoms): 10 to 11 s each on 8 vCPUs (AMD EPYC, Intel Xeon).", "HSE06-D3(BJ) single point of a molecule in our DFT code, with a search for lower electronic states, 2 runs (2 to 3 atoms): 21 to 27 s each on 8 vCPUs (Intel Xeon).", "ωB97M-V single point of a molecule in our DFT code, with a search for lower electronic states, 2 runs (2 to 3 atoms): 52 to 68 s each on 8 vCPUs (Intel Xeon).", "rev-vdW-DF2 single point in our DFT code, with a search for lower electronic states, 2 runs (138 to 141 atoms): 154 to 287 s each on 16 vCPUs (Intel Xeon).", "RPBE single point in our DFT code, with a search for lower electronic states, 2 runs (138 to 141 atoms): 46 to 115 s each on 16 vCPUs (Intel Xeon).", "HSE06-D3(BJ) single point in our DFT code, with a search for lower electronic states, 2 runs (138 to 141 atoms): 18 to 20 s each on one H100.", "ωB97M-V single point in our DFT code, with a search for lower electronic states, 2 runs (138 to 141 atoms): 36 to 41 s each on one H100.", "rev-vdW-DF2 single points on 5 structures in our DFT code, with a search for lower electronic states (141 atoms): 328 s on 16 vCPUs (AMD EPYC).", "RPBE single points on 5 structures in our DFT code, with a search for lower electronic states (141 atoms): 256 s on 16 vCPUs (AMD EPYC).", "HSE06-D3(BJ) single points on 5 structures in our DFT code, with a search for lower electronic states (141 atoms): 100 s on one H100.", "ωB97M-V single points on 5 structures in our DFT code, with a search for lower electronic states (141 atoms): 186 s on one H100.", "r²SCAN+rVV10 force constants by finite differences in our DFT code, 7 runs (138 to 141 atoms): 555 to 1,955 s each on 16 vCPUs (AMD EPYC, Intel Xeon).", "r²SCAN+rVV10 force constants by finite differences in our DFT code, 2 runs (2 to 3 atoms): 43 to 77 s each on 8 vCPUs (Intel Xeon)."]}